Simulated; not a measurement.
{"formula": "Y5Si3", "space_group": "P6_3/mcm", "property": "lattice thermal conductivity", "of": {"temperature_K": 300}, "method": {"name": "the phonons' Boltzmann equation with three-phonon, four-phonon and isotope scattering but none by electrons, and wave-like tunnelling between branches, on forces from r²SCAN", "program": "The DFT code, phono3py 4.13 and FourPhonon 1.3, with our own scripts for the force constants", "known_error": "In our test on six metals, against the lattice's part in published calculations that have the electrons' scattering, three came within 15% and three were about 2 to 4 times too high, and four carbides and nitrides that we checked for their high values were 4 to 9 times too high."}, "notes": ["The conductivity is a mean over directions, for the perfect lattice as it is at 0 K, whether or not that survives to this temperature.", "The force constants were fitted to the forces in 54 randomly displaced supercells, without the long-range forces of Born charges, which need a gap.", "In r²SCAN the crystal has no gap, or one of under 0.1 eV. Heat that electrons carry, which is most of a good metal's, is left out, and so is their scattering of phonons. In our test, InAs, InSb and black phosphorus, whose calculated gaps are under 0.1 eV, came within 13% of their measured conductivities. Cu, TiC and θ-TaN came within 15% of the lattice's part in published calculations that have that scattering, but W was 4 times as high. Al was about 2 to 3.5 times as high as published even without it.", "The strongest bonds set the cubic forces' share, which says little of a loosely held atom.", "The carriers' medians are weighted by the heat that each mode carries, and that of the free path needn't be the product of the other two. These medians follow whichever modes still carry the heat, so more scattering can raise them.", "Branches are counted from the lowest at each wavevector.", "The phonons' mesh has 441 wavevectors, and a listed mode's share of the heat is that of all its equivalent wavevectors together. The modes nearest Γ also stand for the longer waves that the mesh misses, so their shares, and those of the lowest frequencies, depend on the mesh.", "Tunnelling between branches is in the conductivity, and is left out of the shares of the heat and of the medians. Tunnelling isn't calculated again for any figure in grains, with one isotope or without four-phonon scattering.", "The grains' walls are taken to scatter every phonon.", "The heat capacity and the diffusivity too are the vibrations' alone.", "The supercells' electrons are smeared by 0.2 eV, which weakens any anomaly that comes from the Fermi surface.", "Wavevectors q are in the reciprocal axes of the conventional cell."], "caution": "Some of these results are doubtful; see the notes after them.", "values": {"conductivity_W_per_m_K": 4.0, "conductivity_by_axis_W_per_m_K": {"a": 4.3, "b": 4.3, "c": 3.3}, "isotopically_pure_conductivity_W_per_m_K": 4.0, "conductivity_in_100_nm_grains_W_per_m_K": 2.3, "lattice_thermal_diffusivity_mm2_per_s": 2.5, "isochoric_heat_capacity_MJ_per_m3_K": 1.57, "heat_carriers": {"median_free_path_nm": 58, "median_speed_km_per_s": 3.4, "median_lifetime_ps": 15, "percent_of_heat_capacity_that_carries_half_the_heat": 0.47}, "frequency_below_which_heat_is_carried_cm-1": {"50%": 49, "90%": 119}, "percent_of_heat_by_frequency_cm-1": {"0 to 40": 25, "40 to 60": 36, "60 to 80": 15, "80 to 100": 9, "100 to 120": 5, "120 to 140": 3, "140 to 160": 4, "over 160": 3}, "percent_of_heat_by_branch": {"1": 9, "2": 25, "3": 12, "4": 3, "5": 30, "6": 1, "7 to 48": 20}, "modes_that_carry_the_most_heat": [{"branch": 5, "at": "q = (1/7, 0, 0)", "equivalent_wavevectors": 6, "frequency_cm-1": 40, "speed_km_per_s": 6.0, "lifetime_ps": 58, "percent_of_heat": 14.5}, {"branch": 2, "at": "q = (1/7, 0, 0)", "equivalent_wavevectors": 6, "frequency_cm-1": 25, "speed_km_per_s": 3.7, "lifetime_ps": 100, "percent_of_heat": 9.9}, {"branch": 5, "at": "q = (1/7, 0, 1/9)", "equivalent_wavevectors": 12, "frequency_cm-1": 49, "speed_km_per_s": 5.2, "lifetime_ps": 17, "percent_of_heat": 5.4}, {"branch": 2, "at": "q = (1/7, 0, 1/9)", "equivalent_wavevectors": 12, "frequency_cm-1": 31, "speed_km_per_s": 3.5, "lifetime_ps": 37, "percent_of_heat": 5.2}, {"branch": 1, "at": "q = (1/7, 0, 1/9)", "equivalent_wavevectors": 12, "frequency_cm-1": 30, "speed_km_per_s": 3.2, "lifetime_ps": 25, "percent_of_heat": 2.9}, {"branch": 5, "at": "q = (1/7, 1/7, 1/9)", "equivalent_wavevectors": 12, "frequency_cm-1": 72, "speed_km_per_s": 5.0, "lifetime_ps": 10.0, "percent_of_heat": 2.4}, {"branch": 3, "at": "q = (1/7, 1/7, 1/9)", "equivalent_wavevectors": 12, "frequency_cm-1": 46, "speed_km_per_s": 3.3, "lifetime_ps": 22, "percent_of_heat": 2.3}, {"branch": 5, "at": "q = (1/7, 1/7, 0)", "equivalent_wavevectors": 6, "frequency_cm-1": 68, "speed_km_per_s": 5.5, "lifetime_ps": 15, "percent_of_heat": 2.2}], "heat_capacity_weighted_anharmonic_linewidth_percent_of_frequency": 1.7, "cubic_forces_at_classical_thermal_displacements_percent_of_harmonic": 15, "four_phonon_percent_of_heat_carrying_phonons_scattering": 8, "tunnelling_percent_of_conductivity": 4}, "structure": {"cell": {"a": 8.455, "c": 6.401}, "sites": [["Y", "4d", "1/3", "2/3", 0], ["Y", "6g", 0.2435, 0, 0.25], ["Si", "6g", 0.6062, 0, 0.25]], "relaxed_in": "r²SCAN", "starting_structure": "a calculated one from the Materials Project"}, "ground_state": {"method": "r²SCAN", "program": "dft", "energy_above_hull_meV_per_atom": 0, "magnetic_order": "none"}, "notes_on_the_results": {"notes": ["Its phonons live so long that scattering by electrons, which is left out, may well dominate. So the conductivity may be several times too high, and fall too fast with temperature.", "The conductivity would be 11% higher without four-phonon scattering, and 1% lower in the relaxation-time approximation.", "Our own correction for the longest sound waves, which phono3py's mesh samples poorly, gives 18% of the conductivity.", "A separate calculation of its harmonic spectrum, by frozen waves, found no imaginary mode at its own wavevectors.", "The remaining notes are on the crystal's structure and ground state.", "Learned potentials relaxed some other structures of this formula and put them higher, and DFT didn't calculate them, so one may still be lower."]}, "run_times": {"this_property": ["Drawing of randomly displaced supercells: 1 s on 4 vCPUs (Intel Xeon).", "r²SCAN single point, 58 runs: from 16 s (48 atoms, 18 k-points) to 2.3 min (80 atoms, 12 k-points) on 16 vCPUs, summing to 55 min.", "phono3py and FourPhonon, phonon Boltzmann transport with three-phonon scattering and randomly sampled four-phonon processes, after a fit of force constants to given forces (16 atoms, 441 three-phonon q-points): 90 s on 16 vCPUs (Intel Xeon).", "Together these used 15 vCPU-hours."]}}